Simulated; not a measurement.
{"formula": "CdIn2O4", "space_group": "Fd-3m", "property": "the gap and the moments in a hybrid functional", "method": {"name": "a hybrid functional, starting from the crystal as relaxed in r²SCAN", "program": "dft", "settings": {"hybrid": "PBE0"}, "run_in": "PBE0", "as_run": ["The DFT code calculated the crystal as relaxed in r²SCAN, with no atom moved, in PBE0, which has 25% exact exchange at every range, with the rest of exchange and correlation from PBE."], "in_general": "Bands and any moments are made self-consistent in the hybrid from the ground state's magnetic order, with atoms held and without spin–orbit coupling. The less a crystal screens, the more exact exchange it needs. In our tests against 125 nonmagnetic solids' measured gaps, HSE06 was mostly nearer where PBE0 gave under 5 eV, which averaged 0.5 too wide. PBE0 was nearer above. Beyond 6.5 eV both fell short. The DFT code gives the levels and the moments, and our own scripts find the band edges among them.", "caveats": ["It is calculated as a normal spinel, with all the Cd on the tetrahedral sites. Real samples can be partly inverted."]}, "notes": ["The DFT code calculated the crystal as relaxed in r²SCAN, with no atom moved, in PBE0, which has 25% exact exchange at every range, with the rest of exchange and correlation from PBE."], "structure": {"origin_choice": 2, "cell": {"a": 9.201}, "sites": [["Cd", "8a", 0.125, 0.125, 0.125], ["In", "16d", 0.5, 0.5, 0.5], ["O", "32e", 0.2631, 0.2631, 0.2631]], "relaxed_in": "r²SCAN", "starting_structure": "a measured one from the Crystallography Open Database"}, "values": {"band_gap_by_PBE0_in_eV": 3.21}, "notes_on_the_results": {"notes": ["Band gap (PBE0): 3.21 eV, indirect, from L to Γ. The least direct gap is 3.29 eV, at Γ. r²SCAN's own gap is 1.57 eV, and its least direct gap is 1.63 eV."]}, "run_times": {"this_calculation": ["PBE0 single point (14 atoms, 4×4×4 k-mesh): 18 s on 16 vCPUs (AMD EPYC)."]}}